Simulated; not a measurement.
{"material": "amorphous Ge₄₂As₁₇Sb₁₀Te₃₁", "nominal_atomic_percent": {"As": 17.0, "Ge": 42.0, "Sb": 10.0, "Te": 31.0}, "how_its_cells_were_made": "A learned potential (a NEP) cooled 6 melts of about 100 atoms (starting temperature 1200 K) at 0.7 K/ps, under 0.3 GPa, and another, PET-MAD, annealed them. VASP, in r²SCAN+rVV10 without spin, then relaxed each glass's atoms and volume at 0 K. The melts were cooled under a load, which was chosen to bring six trial glasses near their measured densities. So fast a quench leaves more disorder than a real glass has, and the composition may really crystallise or unmix.", "cell": "Number 6 of 6. One cell's values scatter about the glass's.", "atoms_in_the_cell": {"As": 18, "Ge": 43, "Sb": 10, "Te": 32}, "structure": {"method": "A learned potential's quench, last relaxed in r²SCAN+rVV10 by our DFT code.", "cubic_cell_side_angstrom": 14.42, "positions_angstrom": {"As": [[7.07, 10.78, 3.04], [2.88, 11.02, 2.86], [1.06, 7.24, 1.96], [5.62, 1.02, 0.43], [10.25, 8.0, 7.83], [12.17, 2.34, 9.92], [12.17, 11.01, 8.18], [4.74, 10.89, 6.3], [11.39, 0.24, 4.61], [14.19, 3.71, 9.52], [9.03, 13.67, 1.07], [7.8, 1.42, 5.53], [12.03, 7.34, 4.02], [13.2, 3.18, 12.94], [0.31, 5.06, 13.31], [7.0, 6.87, 4.02], [9.65, 11.69, 6.41], [1.52, 1.17, 14.07]], "Ge": [[9.37, 5.9, 6.58], [7.49, 4.51, 12.53], [2.26, 9.15, 0.77], [6.2, 13.02, 0.99], [3.73, 12.69, 1.21], [10.74, 9.64, 9.69], [4.88, 10.11, 4.0], [10.0, 0.99, 6.49], [10.4, 8.95, 3.05], [1.66, 2.36, 10.51], [12.06, 5.84, 2.01], [4.41, 12.96, 12.05], [13.69, 6.77, 0.38], [9.93, 5.12, 1.03], [2.56, 9.83, 6.8], [9.39, 13.56, 8.07], [11.25, 1.92, 2.82], [0.26, 13.55, 13.19], [0.32, 4.15, 7.06], [4.71, 7.7, 3.49], [8.55, 6.76, 12.5], [1.44, 7.96, 5.56], [11.02, 2.81, 7.81], [12.25, 9.0, 6.56], [11.34, 11.57, 0.57], [10.99, 4.11, 13.44], [2.05, 12.71, 4.44], [12.86, 0.14, 8.91], [9.19, 3.09, 2.18], [12.66, 8.57, 10.99], [13.81, 2.02, 0.58], [2.46, 0.37, 1.74], [8.14, 6.87, 0.63], [8.26, 8.98, 4.29], [4.17, 6.09, 11.67], [3.02, 2.58, 12.68], [8.04, 1.48, 0.64], [9.56, 13.4, 3.44], [2.35, 13.98, 8.0], [8.63, 9.5, 6.72], [13.39, 8.82, 13.4], [7.48, 7.76, 10.41], [2.74, 2.14, 5.26]], "Sb": [[6.24, 9.23, 7.9], [2.35, 9.65, 9.49], [0.14, 6.19, 10.88], [3.37, 4.99, 14.05], [7.53, 12.59, 4.98], [2.43, 11.88, 13.43], [2.75, 5.93, 4.28], [5.27, 1.11, 12.2], [14.21, 8.92, 3.61], [6.74, 2.45, 7.69]], "Te": [[8.39, 10.35, 10.56], [7.03, 14.33, 8.93], [0.66, 11.66, 6.35], [14.24, 7.5, 7.56], [5.25, 8.47, 11.75], [10.12, 8.99, 0.47], [11.4, 11.42, 3.33], [6.51, 6.59, 6.63], [9.07, 2.31, 12.63], [12.13, 4.53, 6.26], [1.53, 8.43, 12.6], [3.67, 1.7, 9.01], [4.07, 12.04, 9.51], [6.17, 4.53, 0.39], [2.65, 5.81, 9.58], [0.65, 14.31, 10.56], [13.93, 10.82, 0.6], [0.41, 1.49, 6.38], [14.07, 10.8, 10.11], [10.75, 13.52, 10.29], [8.92, 4.16, 8.69], [6.58, 11.9, 13.06], [3.0, 2.74, 2.73], [3.94, 4.25, 6.32], [10.9, 5.94, 11.6], [11.65, 0.3, 0.71], [5.76, 4.29, 10.62], [4.01, 14.26, 5.6], [4.75, 8.05, 0.91], [7.89, 3.75, 4.33], [13.36, 3.62, 2.8], [0.31, 13.95, 2.96]]}}, "density": {"method": "The volume that VASP's r²SCAN+rVV10 gave after the learned potential's quench.", "known_error": "It was about 4% under the measured density in 32 chalcogenide glasses and films.", "g_per_cm3": 5.41}, "thermal_conductivity": {"method": "Calculated by the harmonic theory of Allen and Feldman, in r²SCAN+rVV10 without spin, by our plane-wave PAW DFT code. That relaxed the cell's atoms again at its volume, to 0.003 eV/Å, and found its force constants by perturbation theory, at 300 eV and Γ. They were interpolated to 4×4×4 wavevectors. The long-ranged forces of the Born charges are left out in this cell, where the filled and empty levels at that k-point, which may be a defect's, lie within 0.5 eV, and the levels there are smeared by 0.05 eV. A mode's diffusivity sums its couplings to the others by the heat flux, and we gave that sum's delta function a Gaussian's standard deviation of 0.37 meV, which is four spacings of the lower half of the modes. The modes have Bose–Einstein statistics, and the structure is frozen at every temperature. Anharmonicity, the long free paths of sound waves, any electrons' heat and a film's interfaces are left out.", "known_error": "It usually reads low, and it failed its check on changes. For about 35 chalcogenide glasses and films at room temperature, it gave a median of about 0.75 of the measured value, and 0.6 to 1.15 for eight in ten. Most bulk selenides read about 0.7, as did Ge₂Sb₂Te₅, the best-measured film, while one laboratory's films and two Te-rich glasses mostly read high. It followed the changes among bulk Ge–Ga–Se glasses, but among like tellurides it did worse than assuming none. Other temperatures are unchecked, and many such glasses soften or crystallise below 600 K.", "at_300_k_w_per_m_k": 0.167, "along_x_y_and_z_at_300_k_w_per_m_k": [0.171, 0.177, 0.153], "by_temperature_w_per_m_k": {"100 K": 0.153, "150 K": 0.161, "200 K": 0.165, "250 K": 0.166, "300 K": 0.167, "400 K": 0.168, "500 K": 0.169, "600 K": 0.169}}, "run_times": ["r²SCAN+rVV10 relaxation, perturbation theory and Allen–Feldman sums in our DFT code (103 atoms): 934 s on 16 vCPUs (AMD EPYC)."]}